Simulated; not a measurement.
{"formula": "Sc5Mg2Rh2Cu", "space_group": "P4/mbm", "property": "optical response and colour of a metal", "method": {"name": "r²SCAN", "program": "dft", "known_error": "In our tests on 21 metals, its reflectance near 633 nm missed the measured one by 4 percentage points in the median, but by 19 to 28 in copper, TiN and AuAl₂, and in an earlier test by 38 in VN."}, "notes": ["The spectrum is that of independent particles, without local fields or spin–orbit coupling. The free electrons' damping isn't calculated, but taken as 0.1 eV. The transitions between bands are smeared by 0.1 eV, and their lifetimes, which would smooth peaks and dips, are left out.", "A reflectance is a flat surface's at normal incidence, and the colour is that of its mirror reflection in daylight. They and ε are means over polarisations. The film is free-standing and has that mean ε, and the sunlight is AM1.5G. The sphere is far smaller than the wavelength, and a value for a range is a mean over photon energy.", "The lowest plasmon is taken as the first energy at which ε₁ rises through zero with an ε₂ under 2, or under 5 if that zero is sharp. The strongest peak of energy loss can lie far higher. Over 8 eV ε₁ often grazes zero, so the plasmon can be many eV wide, and another zero could have counted. Its energy hasn't been tested against measurement."], "structure": {"cell": {"a": 11.027, "c": 3.346}, "sites": [["Sc", "2c", 0, 0.5, 0.5], ["Sc", "8j", 0.067, 0.1975, 0.5], ["Mg", "4g", 0.1768, 0.6768, 0], ["Rh", "4g", 0.3678, 0.8678, 0], ["Cu", "2a", 0, 0, 0]], "relaxed_in": "r²SCAN", "starting_structure": "a calculated one from the Alexandria database"}, "values": {"unscreened_plasma_energy_of_free_electrons_eV": 2.83, "least_unscreened_plasma_energy_over_polarisations_eV": 2.29, "polarisation_of_plasmon_and_onset": "along c", "lowest_plasmon_eV": 12.07, "interband_onset_eV": null, "reflectance_percent": {"450 nm": 49, "550 nm": 51, "633 nm": 56, "650 nm": 57}, "permittivity_at_633_nm": {"ε1": -4.6, "ε2": 15}, "interband_ε2": {"0.5 eV": 77, "0.75 eV": 43, "1 eV": 35, "1.25 eV": 26, "1.5 eV": 20, "2 eV": 15, "3 eV": 11, "5 eV": 9.9}, "plasmonic_quality_−ε1/ε2_at_633_nm": 0.31, "colour_CIELAB": {"L*": 77, "a*": 4, "b*": 4, "C*": 6}, "sunlight_absorbed_by_an_opaque_piece_percent": 41, "daylight_through_a_10_nm_film_percent": 34, "width_of_hyperbolic_range_eV": 0.0, "absorption_of_a_small_sphere_in_water_um2_per_um3": {"400 to 700 nm": 21, "700 to 1350 nm": 6.0}, "mean_interband_ε2_from_800_to_2500_nm": 36}, "ground_state": {"method": "r²SCAN", "program": "dft", "energy_above_hull_meV_per_atom": 54, "magnetic_order": "none"}, "notes_on_the_results": {"notes": ["The free electrons' plasma energy is 2.83 eV (2.3 across c and 3.7 along c). The plasmon is given for light polarised along c, where the crystal conducts best. That polarisation's ε₁ first rises through zero at 2.35 eV, but with an ε₂ of 10 that is too damped to count as a plasmon. The lowest zero that is sharp, or has little loss, is the plasmon at 12.07 eV.", "Up to 8 eV, the mean ε₂ of the transitions between bands has a local peak of 10 at 5.1 eV. For light polarised along c, the ε₂ of the transitions between bands is already over 1 at 0.3 eV, the lowest energy that is looked at, so no onset is given. A clear window, in which it stays under 1 just above the plasmon, is looked for only where the plasmon lies under 5 eV.", "The absorption of a small sphere of it in water has no strong, clear peak between 0.5 and 5 eV, but rises to 50 μm² per μm³ by 5 eV. The sphere's plasmon needs ε₁ near −3.5 and a small ε₂.", "From 4.58 eV to 5.03 eV, ε₁ is negative for one polarisation and positive for another, and that is the widest of several such stretches. But to count as hyperbolic it has to be larger in size than ε₂ in both, and no such range is 0.05 eV wide. Within that stretch it comes nearest at 4.84 eV, where ε is 2.2 + 8.4i across c and −2.0 + 8.4i along c."]}, "run_times": {"this_property": ["r²SCAN single point with independent-particle optics (20 atoms, 144 k-points, 72-point k-mesh for the optics, 318 bands, k·p interpolation between the k-points): 3.4 min on 4 vCPUs (Intel Xeon)."]}}